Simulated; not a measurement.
{"formula": "PtAl", "space_group": "P2_13", "property": "relaxed structure and ground state", "method": {"name": "vdW-DF-cx", "program": "VASP 6.6.1", "in_general": "The crystal is relaxed with density functional theory in VASP, a plane-wave PAW code, using vdW-DF-cx, a nonlocal van der Waals functional, with spin. DFT starts from a learned potential's guess (PET-MAD or PET-OMat) where that lies near the starting structure, and from the starting structure too where the guess goes far. A few collinear magnetic orders are tried wherever a moment survives, and the relaxation keeps the starting symmetry unless such an order lowers it. All this is at 0 K, for perfectly ordered crystals, without zero-point energy, spin–orbit coupling or a Hubbard U. VASP gives the energies, forces and stresses, and our own optimiser moves the atoms and the cell, with the stress corrected for the finite cutoff."}, "structure": {"cell": {"a": 4.88}, "sites": [["Pt", "4a", 0.0947, 0.0947, 0.0947], ["Al", "4a", 0.4059, 0.4059, 0.4059]], "relaxed_in": "vdW-DF-cx", "starting_structure": "a calculated one from the Materials Project", "before_relaxation": {"space_group": "P2_13", "cell": {"a": 4.879}, "sites": [["Pt", "4a", 0.0949, 0.0949, 0.0949], ["Al", "4a", 0.406, 0.406, 0.406]]}}, "values": {"volume_Å3_per_atom": 14.52, "density_g_per_cm3": 12.7, "formation_energy_eV_per_atom": -1.042, "band_gap_eV": 0.0, "magnetic_order": "none"}, "notes_on_the_results": {"notes": ["Relaxed PtAl: space group P2_13, 8 atoms in the primitive cell, 14.52 Å³ per atom, 12.70 g/cm³", "Neighbours: Pt has 7 Al (6 at 2.61 and 1 at 2.63 Å) and 6 Pt at 3.02 Å. Al has 7 Pt (6 at 2.61 and 1 at 2.63 Å) and 6 Al at 3.02 Å.", "Formation energy: −1.042 eV per atom, from fcc Pt (space group Fm-3m) and fcc Al (space group Fm-3m).", "Magnetism: no moments. No lower state came from starting with parallel spins.", "Band gap (vdW-DF-cx): none, so it is a metal. Its electrons could fill whole bands, but these overlap the next by at least 1.19 eV. The density of states at the Fermi level, averaged over about 0.1 eV, is 0.16 per eV per atom."]}, "run_times": {"this_calculation": ["VASP, vdW-DF-cx single point, 4 runs (8 atoms): from 22 s (250 k-points, light settings) to 52 s (432 k-points) on 16 vCPUs, summing to 2.5 min.", "The learned potential PET-OMat, finite-difference Hessian to precondition DFT's relaxation (8 atoms): 9 s on 4 vCPUs (AMD EPYC).", "VASP, vdW-DF-cx relaxation (8 atoms, 250 k-points, 3 steps): 63 s on 16 vCPUs (AMD EPYC).", "VASP, vdW-DF-cx single point with band energies (8 atoms, 432 k-points, bands at 69 k-points): 43 s on 16 vCPUs (Intel Xeon).", "Together these used 69 vCPU-minutes."]}}